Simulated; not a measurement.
{"formula": "Ta2O5", "space_group": "C2/m", "property": "orbital make-up of the electronic states", "method": {"name": "r²SCAN, with Löwdin's projections of the states", "program": "our DFT code", "known_error": "In our tests on 61 crystals, our DFT code and VASP agreed within 0.05 eV on a centre and 1 point on a share nine times in ten, but another choice of orbitals often changes a share by 10 to 60% of itself, and typically moves a centre by 0.1 eV, or by 0.3 for an early metal's d and 0.7 for a metal's p."}, "notes": ["Our DFT code projects the states on free atoms' orbitals, made orthogonal by Löwdin's method, and our own script averages over energy, so counts and shares are approximate.", "A shell's centre is the mean energy of the middle 80% of its filled states, over all its element's atoms, and its marks are the means around their 10% and 90% points. Its count includes its share of the bonds, so a formally empty shell has one too.", "What a shell has below the lowest energy that is counted, as in the 2s bands of N, O and F, is left out, so its count can be short.", "Energies are from the valence-band top, and states are counted down to −12 eV. A shell may have gaps between its marks, so its centre is a mean and needn't be a level. Weight in a distant band can pull a mark far out, and the centre too.", "The shares of the highest filled and the lowest empty state are means over any states that are degenerate with them. Those within 0.3 eV can differ, since a flatter band nearby can outweigh that state.", "The rest of the states lies in shells that aren't named, such as most elements' outer s, or in no orbital, as between the atoms. Most metals' empty p shells aren't projected on, so their neighbours' counts and shares take in part of that weight.", "These states are calculated without spin–orbit coupling, which would split Ta 5d.", "The remaining notes are on the crystal's structure and ground state.", "In a wide-gap oxide of Ti, V, Nb, Ta, Mo or W, the gap in r²SCAN is typically 0 to 15% below the measured edge of absorption, by our tests."], "caution": "The crystal's structure or ground state is in some doubt; see the notes after the results.", "values": {"filled_shells": {"Ta 5d": {"electrons_per_atom": 2.3, "centre_eV": -3.48, "lower_mark_eV": -4.8, "upper_mark_eV": -1.7}, "O 2p": {"electrons_per_atom": 4.8, "centre_eV": -2.22, "lower_mark_eV": -4.5, "upper_mark_eV": -0.5}}, "shares_within_0.3_eV_of_the_valence_band_top_percent": {"O 2p": 98, "Ta 5d": 1, "the rest": 1}, "shares_within_0.3_eV_of_the_conduction_band_bottom_percent": {"Ta 5d": 87, "O 2p": 9, "the rest": 4}, "shares_of_the_highest_filled_state_percent": {"O 2p": 99, "the rest": 1}, "shares_of_the_lowest_empty_state_percent": {"Ta 5d": 89, "O 2p": 5, "the rest": 5}}, "structure": {"cell": {"a": 8.446, "b": 6.765, "c": 5.602, "beta": 130}, "sites": [["Ta", "4i", 0.2798, 0, 0.379], ["O", "2a", 0, 0, 0], ["O", "4f", 0.25, 0.25, 0.5], ["O", "4i", 0.4109, 0, 0.2143]], "relaxed_in": "r²SCAN", "starting_structure": "a calculated one from the Alexandria database"}, "ground_state": {"method": "r²SCAN", "program": "our DFT code", "energy_above_hull_meV_per_atom": 152, "magnetic_order": "none"}, "notes_on_the_results": {"notes": ["The remaining notes are on the crystal's structure and ground state.", "The crystal lies 152 meV per atom above another structure of this formula, one built by analogy with a form of Nb₂O₅, in space group C2/c."]}, "run_times": {"this_property": ["Our DFT code, r²SCAN single point with density of states (7 atoms, 6×6×6 k-mesh, 13×13×13 k-mesh for the density of states): 13 s on 16 vCPUs (AMD EPYC)."]}}